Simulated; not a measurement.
{"formula": "Ca2BiO2(AsO4)", "space_group": "Cmc2_1", "property": "surface energy and band edges", "of": {"face": "(1 1 0)", "termination": "O, with CaO at 0.27 Å beneath it as cut"}, "method": {"name": "r²SCAN on a slab, with HSE06 for the band edges that are marked so", "program": "dft", "known_error": "In our tests on ten faces, ionisation energies were on average 0.4 eV off in HSE06 and 0.8 in r²SCAN, and up to 1.1 and 1.7 too low (MgO), and seven faces' affinities 0.3 and 0.4 eV off on average, and up to 0.9 and 1.2; the surface energy is untested."}, "notes": ["The band edges are the crystal's own, and leave out the face's states in the gap.", "The cut breaks 19.4 Ca–O (2.38 to 2.75 Å) bonds per nm², for the two new faces together.", "The slab is bare and stoichiometric. A learned potential (PET-OMat) chose its cut and starting positions, from which r²SCAN relaxed it, with its middle held. A reconstruction may have been missed.", "The remaining notes are on the crystal's structure and ground state.", "With spin–orbit coupling a gap in r²SCAN is usually too narrow, so it needn't be nearer the real one than the gap without."], "values": {"surface_energy_J_per_m2": 0.68, "ionisation_energy_eV": 5.6, "electron_affinity_eV": 1.8, "ionisation_energy_hse06_eV": 6.07, "electron_affinity_hse06_eV": 1.54, "gap_at_face_eV": 3.68, "empty_surface_states_below_conduction_bottom_eV": 0.12, "tensile_surface_stress_averaged_over_directions_N_per_m": 0.9, "outer_atoms_move_out_from_slab_middle_A": {"O": -0.15}}, "structure": {"cell": {"a": 8.872, "b": 11.927, "c": 5.553}, "sites": [["Ca", "8b", 0.1973, 0.1061, 0], ["Bi", "4a", 0, 0.4099, 0.0096], ["As", "4a", 0, 0.1821, 0.4561], ["O", "4a", 0, 0.0522, 0.3276], ["O", "4a", 0, 0.1823, 0.7599], ["O", "8b", 0.1523, 0.4977, 0.7498], ["O", "8b", 0.1566, 0.2447, 0.344]], "relaxed_in": "r²SCAN", "starting_structure": "a measured one from the Crystallography Open Database", "slab": {"atoms": 60, "thickness_A": 21.4, "surface_cell": {"a": 5.55, "b": 7.43, "gamma": 90.0}}}, "ground_state": {"method": "r²SCAN", "program": "dft", "energy_above_hull_meV_per_atom": 0, "magnetic_order": "none"}, "notes_on_the_results": {"notes": ["The values leave out spin–orbit coupling, which takes the crystal's gap from 3.80 to 3.45 eV, and can move both band edges.", "The remaining notes are on the crystal's structure and ground state.", "Without spin–orbit coupling, a wide gap in r²SCAN of an oxide of Bi is typically within about 10% of the measured edge of absorption."]}, "run_times": {"this_property": ["The learned potential PET-OMat, first guess at the structure, which DFT may not use (20 atoms): 9 s on 4 vCPUs (Intel Xeon).", "The learned potential PET-OMat, screening and relaxations of candidate slabs, 3 runs (at most 128 atoms): from 2.1 min (1 face) to 9.0 min (12 faces) on 16 vCPUs (Intel Xeon), summing to 15 min.", "r²SCAN relaxation in a fixed cell, 6 runs (cell with vacuum): from 29 s (40 atoms, 6 k-points, 6 steps) to 2.2 min (100 atoms, 6 k-points, 6 steps) on 16 vCPUs (AMD EPYC), summing to 5.8 min.", "r²SCAN single point, 7 runs: from 24 s (20 atoms, 56 k-points) to 76 s (40 atoms, 12 k-points, cell with vacuum) on 4 vCPUs (AMD EPYC), summing to 4.9 min.", "r²SCAN single point, 5 runs (cell with vacuum): from 26 s (40 atoms, 12 k-points) to 95 s (100 atoms, 8 k-points) on 16 vCPUs (AMD EPYC), summing to 3.8 min.", "r²SCAN single point with band energies, 3 runs (cell with vacuum): from 92 s (60 atoms, 12 k-points, bands at 22 k-points) to 3.6 min (100 atoms, 8 k-points, bands at 18 k-points) on 16 vCPUs (AMD EPYC), summing to 6.8 min.", "r²SCAN single point with band energies (20 atoms, 36 k-points, bands at 1 k-point): 19 s on 4 vCPUs (AMD EPYC).", "HSE06 single point with band energies (20 atoms, 36 k-points, bands at 2 k-points): 56 s on 16 vCPUs (AMD EPYC).", "HSE06 single point, 3 runs (cell with vacuum): from 8.9 min (40 atoms, 6 k-points) to 47 min (60 atoms, 3 k-points) on 16 vCPUs (AMD EPYC), summing to 66 min.", "Together these used 27 vCPU-hours.", "These runs were for 3 cuts of its faces together."]}}